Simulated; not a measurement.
{"material": "amorphous SiO₂/largely crystalline HfO₂ with an oxide layer of 75% Tb and 25% P", "family": "dipole layers between amorphous silica and largely crystalline hafnia", "design": {"dopant": "Tb", "codopant": "P", "share": 25}, "added_cations_1e14_per_cm2": {"P": 1.81, "Tb": 5.44}, "method": "Learned potentials made this structure. NEP89 quenched the two films, and PET-MAD relaxed them, and then, with every mass set to 25 u, melted the middle of the stack at 5000 K, held it at 3200 K for 4.5 ps, cooled it to 1400 K in 9 ps and then to 100 K, and relaxed it. r²SCAN in our DFT code at 500 eV (PAW, Γ point, dipole correction) then relaxed it for up to 12 steps, towards 0.12 eV/Å. Atoms tagged 0 stayed where the potentials put them, and those tagged 2 moved as one body. The undoped stacks' and crystalline oxides' values were calculated beforehand in our DFT code, with the same PAW files. A threshold shift is the vacuum step of a blank, which is the same stack with a layer of HfO₂, less this stack's. The learned potential is poor for open 4f shells, so it melted Y in place of Tb, and only the DFT relaxation tells the two apart. There Tb is trivalent, with its 4f electrons held in the core, so their levels are left out of the gap. In trials with P alone, no chain of bonds joined the silica to the hafnia in 3 of 16 cells. The shift of such a cell is that of two separate faces with the oxide between them, and not of a bonded gate stack.", "check_against_measurements": "This method missed its check: for six elements, differences between mean shifts were 0.32 V off, where 0.25 was allowed and predicting no change gives 0.44. That supports a large change's direction, and not its size. The other quantities are unchecked. No measured shift was compared for P. No measured shift was compared for Tb.", "limits": "There is no silicon channel, gate metal or fixed charge, and the layer was put at the interface by hand. The potentials have no explicit long-range electrostatics. PET-MAD's energies favour large dipoles more than r²SCAN's do, so it probably exaggerates differences between layers. The slab's free faces can set its gap. The melt's height is fixed by an assumed volume for each oxide, which the added thickness mostly repeats.", "note": "This is one small glass. Its step scatters from glass to glass by 0.6 to 1.2 V, depending on the layer, so only the mean of many is a prediction. A state's shares are as our DFT code divides it among the atoms, and another division would give other shares.", "caution": "Some of these results are doubtful; see the notes after them.", "zero_of_the_shifts": "The blank only adds HfO₂ to HfO₂, which should shift nothing, yet its vacuum step lies 0.26 ± 0.05 V from that of the stack with no layer, for an unknown cause. So the zero of these shifts is unsure by about that much, and those from the blank were mostly more negative than the measured ones.", "threshold_shift_of_all_cells_V": {"mean": -0.314, "standard_error": 0.079, "cells": 126, "mean_from_the_stack_with_no_layer": -0.048}, "r2SCAN": {"vacuum_step_hafnia_less_silica_eV": 0.239, "slab_gap_eV": 3.906, "highest_filled_state_shares": {"O": 0.96, "Si": 0.0, "Hf": 0.04, "Tb": 0.0, "P": 0.0}, "lowest_empty_state_shares": {"O": 0.69, "Si": 0.22, "Hf": 0.06, "Tb": 0.02, "P": 0.0}, "threshold_shift_V": -2.167, "largest_force_left_eV_per_angstrom": 0.106, "dopants": {"P": {"effective_coordination_number": 3.91, "oxygen_bond_angstrom": 1.54, "share_of_its_oxygens_on_Si": 0.0, "share_of_its_oxygens_on_Hf": 0.38}, "Tb": {"effective_coordination_number": 5.33, "oxygen_bond_angstrom": 2.273, "share_of_its_oxygens_on_Si": 0.25, "share_of_its_oxygens_on_Hf": 0.61}}, "Si_O_Si_bridges": 45, "oxygens_on_one_Si": 6, "O_O_bonds": 0}, "structure_from_the_learned_potentials": {"cell_angstrom": [10.5, 10.5, 30.0], "elements": "O O O O Si O O Si Si Si O O Si O O O O Si Si O O O O O Si Si O Si O O O O O Si Si Si O Si Si Si Si O O O O O O Si O O O O O O O O O O Si Si Si O O Si O O Si O O O Si O O O O O Hf O O Hf O O O O Hf O O O O O O O Hf O Hf O Hf O O Hf O O Hf Hf Hf Hf O Hf Hf O O Hf O O Hf O O O O O O Hf Hf O Hf O O O O O Hf Hf Hf O O Hf O Hf O O Hf O O O O O Tb O P Tb O Tb O P O O Tb O O Tb O Tb O O O O", "tags": "1011010000011000100100010110010101111111100011011001010111101110100100012111122221221221111122111222111211122112121221212111211212122222122112221111111111111111111111", "positions_angstrom": [[2.815, 6.912, 10.058], [8.428, 9.501, 7.631], [1.25, 2.556, 9.812], [10.195, 7.06, 13.314], [6.46, 1.243, 6.155], [8.153, 6.91, 11.738], [7.334, 5.438, 5.872], [0.918, 10.482, 6.669], [5.293, 10.36, 8.4], [8.407, 6.592, 6.33], [3.147, 2.494, 6.238], [9.185, 4.71, 12.602], [7.037, 7.931, 11.202], [2.041, 4.934, 6.208], [6.105, 4.55, 8.121], [6.341, 0.931, 7.747], [5.165, 10.264, 10.029], [0.314, 2.493, 8.482], [7.405, 8.448, 8.327], [1.549, 0.089, 10.358], [0.814, 1.424, 7.391], [8.409, 8.034, 5.5], [5.873, 8.886, 7.938], [4.633, 5.093, 10.41], [0.693, 5.272, 7.076], [5.307, 10.117, 11.647], [5.541, 1.148, 12.175], [3.574, 0.929, 6.283], [9.287, 2.164, 8.875], [5.425, 2.788, 9.986], [3.861, 0.274, 7.759], [4.122, 9.335, 12.404], [2.281, 0.068, 5.771], [0.567, 9.647, 9.462], [0.426, 8.49, 13.848], [9.604, 6.17, 12.063], [7.393, 5.017, 14.467], [1.202, 6.738, 9.826], [9.07, 1.225, 10.166], [7.959, 3.925, 13.384], [3.559, 8.039, 13.28], [7.872, 6.982, 7.822], [10.147, 10.115, 5.72], [5.003, 0.852, 5.485], [6.73, 9.307, 12.11], [0.534, 8.176, 10.066], [0.218, 3.897, 7.74], [6.296, 2.308, 11.268], [2.01, 1.843, 12.414], [9.927, 5.966, 6.305], [1.153, 6.205, 8.303], [5.553, 7.384, 10.832], [7.592, 0.254, 5.494], [4.352, 2.284, 16.872], [3.555, 4.084, 8.248], [7.587, 1.369, 10.785], [0.157, 8.412, 15.462], [6.841, 3.49, 12.218], [1.19, 1.522, 11.111], [6.264, 4.364, 6.49], [4.146, 6.532, 10.897], [9.583, 10.268, 9.724], [0.244, 5.916, 10.904], [4.898, 4.13, 9.162], [10.037, 1.568, 11.446], [6.743, 2.852, 6.04], [3.355, 4.049, 6.623], [5.074, 4.583, 16.232], [0.94, 9.397, 7.873], [4.732, 4.597, 5.934], [8.635, 9.6, 6.022], [7.652, 8.556, 9.881], [4.494, 9.525, 22.7], [5.525, 2.94, 19.218], [9.727, 4.329, 17.077], [3.453, 6.253, 18.915], [9.821, 4.261, 19.307], [7.263, 0.778, 24.46], [1.966, 9.523, 22.494], [0.723, 2.525, 24.082], [7.263, 7.781, 24.471], [0.714, 4.266, 20.704], [7.263, 4.274, 24.466], [4.82, 4.279, 24.508], [1.369, 9.563, 16.82], [4.82, 7.773, 24.511], [4.499, 2.527, 22.695], [8.662, 7.29, 17.444], [0.639, 0.698, 20.635], [6.685, 2.655, 15.976], [3.185, 4.26, 20.745], [0.153, 6.23, 19.36], [5.968, 2.526, 24.088], [9.742, 9.524, 22.703], [4.472, 0.997, 18.76], [8.22, 2.072, 18.543], [7.117, 2.384, 20.252], [4.821, 0.777, 24.511], [7.214, 6.034, 22.51], [5.967, 9.525, 24.092], [2.215, 0.171, 15.522], [0.412, 9.172, 19.04], [9.694, 0.664, 19.162], [0.718, 6.026, 24.084], [1.757, 2.482, 20.418], [1.985, 9.713, 20.404], [8.417, 7.918, 20.827], [3.38, 7.775, 22.979], [5.963, 6.026, 24.092], [8.166, 9.576, 18.789], [2.886, 2.306, 18.831], [8.627, 7.777, 22.993], [2.95, 9.972, 18.628], [7.213, 9.527, 22.506], [4.18, 8.114, 18.208], [4.497, 6.027, 22.692], [10.076, 4.279, 24.513], [8.349, 4.056, 20.601], [2.017, 7.778, 24.458], [8.389, 0.759, 20.854], [9.743, 6.029, 22.698], [2.043, 5.931, 20.36], [6.895, 9.414, 20.443], [5.889, 0.658, 20.199], [3.383, 4.276, 22.976], [3.232, 0.787, 20.856], [0.168, 2.501, 19.044], [1.97, 2.528, 22.494], [2.639, 7.833, 20.824], [2.017, 4.272, 24.451], [5.842, 6.422, 15.31], [3.385, 0.776, 22.977], [8.631, 4.277, 22.991], [10.076, 0.777, 24.511], [9.746, 2.529, 22.699], [0.722, 9.523, 24.084], [5.404, 8.353, 19.873], [8.634, 0.776, 22.988], [2.016, 0.773, 24.448], [5.628, 7.27, 17.055], [9.441, 7.822, 19.151], [1.967, 6.032, 22.498], [10.074, 7.774, 24.515], [7.219, 2.531, 22.505], [5.33, 9.983, 17.63], [0.701, 5.397, 15.401], [8.804, 2.015, 16.293], [1.73, 4.445, 17.531], [5.241, 3.039, 15.844], [2.486, 1.96, 14.532], [2.608, 8.068, 16.972], [3.929, 4.183, 18.348], [10.151, 9.714, 13.185], [0.712, 4.277, 16.424], [4.549, 2.832, 14.493], [2.009, 8.374, 13.526], [9.266, 6.48, 15.541], [0.788, 2.905, 15.704], [7.991, 0.14, 15.367], [8.384, 0.37, 13.336], [4.52, 7.66, 14.501], [7.178, 9.112, 16.769], [10.206, 0.437, 17.212], [3.655, 6.646, 12.416], [8.576, 2.54, 13.979], [7.388, 7.601, 15.071]]}, "structure_after_r2SCAN": {"cell_angstrom": [10.5, 10.5, 30.0], "elements": "O O O O Si O O Si Si Si O O Si O O O O Si Si O O O O O Si Si O Si O O O O O Si Si Si O Si Si Si Si O O O O O O Si O O O O O O O O O O Si Si Si O O Si O O Si O O O Si O O O O O Hf O O Hf O O O O Hf O O O O O O O Hf O Hf O Hf O O Hf O O Hf Hf Hf Hf O Hf Hf O O Hf O O Hf O O O O O O Hf Hf O Hf O O O O O Hf Hf Hf O O Hf O Hf O O Hf O O O O O Tb O P Tb O Tb O P O O Tb O O Tb O Tb O O O O", "tags": "1011010000011000100100010110010101111111100011011001010111101110100100012111122221221221111122111222111211122112121221212111211212122222122112221111111111111111111111", "positions_angstrom": [[2.79, 6.888, 10.074], [8.428, 9.501, 7.631], [1.255, 2.561, 9.8], [10.11, 7.015, 13.195], [6.46, 1.243, 6.155], [8.076, 6.814, 11.634], [7.334, 5.438, 5.872], [0.918, 10.482, 6.669], [5.293, 10.36, 8.4], [8.407, 6.592, 6.33], [3.147, 2.494, 6.238], [9.158, 4.64, 12.499], [6.989, 7.888, 11.155], [2.041, 4.934, 6.208], [6.105, 4.55, 8.121], [6.341, 0.931, 7.747], [5.138, 10.252, 10.01], [0.314, 2.493, 8.482], [7.405, 8.448, 8.327], [1.551, 0.091, 10.332], [0.814, 1.424, 7.391], [8.409, 8.034, 5.5], [5.873, 8.886, 7.938], [4.614, 5.059, 10.423], [0.693, 5.272, 7.076], [5.258, 10.086, 11.624], [5.541, 1.11, 12.136], [3.574, 0.929, 6.283], [9.287, 2.164, 8.875], [5.392, 2.748, 9.929], [3.861, 0.274, 7.759], [4.037, 9.331, 12.332], [2.281, 0.068, 5.771], [0.564, 9.641, 9.465], [0.341, 8.433, 13.731], [9.542, 6.104, 11.97], [7.359, 4.956, 14.352], [1.183, 6.726, 9.824], [9.07, 1.216, 10.153], [7.918, 3.872, 13.272], [3.49, 8.047, 13.24], [7.872, 6.982, 7.822], [10.147, 10.115, 5.72], [5.003, 0.852, 5.485], [6.656, 9.239, 12.084], [0.533, 8.169, 10.062], [0.218, 3.897, 7.74], [6.268, 2.268, 11.209], [2.034, 1.83, 12.38], [9.927, 5.966, 6.305], [1.153, 6.205, 8.303], [5.51, 7.377, 10.722], [7.592, 0.254, 5.494], [4.163, 2.247, 16.522], [3.555, 4.084, 8.248], [7.569, 1.332, 10.736], [0.046, 8.341, 15.329], [6.805, 3.491, 12.094], [1.193, 1.52, 11.095], [6.264, 4.364, 6.49], [4.129, 6.504, 10.89], [9.581, 10.26, 9.706], [0.195, 5.874, 10.825], [4.898, 4.13, 9.162], [10.041, 1.56, 11.42], [6.743, 2.852, 6.04], [3.355, 4.049, 6.623], [4.995, 4.543, 16.027], [0.94, 9.397, 7.873], [4.732, 4.597, 5.934], [8.635, 9.6, 6.022], [7.645, 8.574, 9.878], [4.338, 9.439, 22.464], [5.413, 2.807, 18.932], [9.626, 4.302, 16.86], [3.349, 6.175, 18.709], [9.693, 4.195, 19.104], [7.107, 0.692, 24.224], [1.809, 9.437, 22.258], [0.567, 2.439, 23.846], [7.107, 7.695, 24.236], [0.578, 4.192, 20.485], [7.106, 4.188, 24.23], [4.664, 4.193, 24.273], [1.289, 9.486, 16.684], [4.663, 7.687, 24.275], [4.342, 2.441, 22.459], [8.512, 7.195, 17.26], [0.521, 0.635, 20.412], [6.582, 2.591, 15.83], [3.044, 4.164, 20.48], [0.036, 6.168, 19.134], [5.812, 2.44, 23.853], [9.585, 9.438, 22.467], [4.347, 0.903, 18.566], [8.107, 1.999, 18.342], [6.982, 2.295, 20.033], [4.665, 0.692, 24.275], [7.058, 5.948, 22.275], [5.81, 9.439, 23.856], [2.146, 0.042, 15.348], [0.284, 9.084, 18.858], [9.576, 0.592, 18.97], [0.562, 5.94, 23.849], [1.64, 2.415, 20.174], [1.85, 9.631, 20.187], [8.267, 7.824, 20.598], [3.224, 7.689, 22.744], [5.806, 5.94, 23.856], [8.055, 9.504, 18.578], [2.766, 2.209, 18.572], [8.471, 7.691, 22.758], [2.811, 9.869, 18.391], [7.056, 9.441, 22.271], [4.041, 8.004, 18.005], [4.341, 5.941, 22.456], [9.919, 4.193, 24.277], [8.21, 3.973, 20.372], [1.86, 7.692, 24.222], [8.249, 0.678, 20.625], [9.587, 5.943, 22.463], [1.907, 5.854, 20.125], [6.762, 9.334, 20.221], [5.757, 0.575, 20.0], [3.227, 4.19, 22.741], [3.105, 0.702, 20.604], [0.044, 2.44, 18.815], [1.814, 2.442, 22.258], [2.505, 7.752, 20.579], [1.86, 4.186, 24.215], [5.743, 6.388, 15.142], [3.229, 0.69, 22.741], [8.475, 4.192, 22.756], [9.92, 0.691, 24.276], [9.589, 2.443, 22.463], [0.565, 9.437, 23.848], [5.267, 8.292, 19.65], [8.477, 0.691, 22.753], [1.86, 0.687, 24.212], [5.538, 7.184, 16.89], [9.303, 7.746, 18.945], [1.811, 5.946, 22.262], [9.918, 7.688, 24.28], [7.062, 2.445, 22.269], [5.197, 9.935, 17.406], [0.629, 5.284, 15.163], [8.748, 1.97, 16.138], [1.623, 4.39, 17.333], [5.168, 3.013, 15.596], [2.498, 1.918, 14.526], [2.461, 7.931, 16.781], [3.824, 4.102, 18.126], [10.101, 9.652, 13.024], [0.613, 4.207, 16.225], [4.567, 2.856, 14.202], [1.92, 8.292, 13.399], [9.159, 6.376, 15.379], [0.67, 2.802, 15.573], [7.919, 0.088, 15.218], [8.322, 0.304, 13.2], [4.458, 7.755, 14.466], [7.061, 9.056, 16.576], [10.118, 0.353, 17.029], [3.696, 6.629, 12.419], [8.508, 2.477, 13.84], [7.286, 7.542, 14.859]]}, "notes_on_the_results": {"known_limit": "Where our DFT code holds a lanthanide's 4f shell in the core, it uses pslibrary's PAW files with an added f projector. That projector was set by agreement with VASP, so a repeat in VASP isn't wholly independent. "}, "run_times": ["melt and quench of 2 cells with the learned potential PET-MAD, 64 runs (166 atoms): 2,420 to 5,360 s each on 4 vCPUs (AMD EPYC, Intel Xeon).", "r²SCAN relaxation in our DFT code, 128 runs (166 atoms): 146 to 1,028 s each on 16 vCPUs (AMD EPYC, Intel Xeon).", "HSE06 single point in our DFT code, 4 runs (166 atoms): 544 to 955 s each on 16 vCPUs (AMD EPYC, Intel Xeon)."]}